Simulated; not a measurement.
{"formula": "La2Rh4ZnSi3", "space_group": "P-4m2", "property": "electric field gradients and quadrupole couplings", "method": {"name": "r²SCAN", "program": "dft", "known_error": "In our tests on 74 crystals, 83 quadrupole couplings of various elements lay typically 10% from the measured ones, and within 25% four times in five, though small ones can be far off."}, "notes": ["The gradients are for atoms at rest. Vzz is the tensor's principal value of largest size. A coupling is the size of eQVzz/h, for the isotope's tabulated quadrupole moment Q (Stone, IAEA, INDC(NDS)-0833, 2021). A site's number counts its element's sites in the structure's order."], "structure": {"cell": {"a": 4.203, "c": 10.022}, "sites": [["La", "2g", 0, 0.5, 0.2544], ["Rh", "1a", 0, 0, 0], ["Rh", "1b", 0.5, 0.5, 0], ["Rh", "2g", 0, 0.5, 0.6344], ["Zn", "1c", 0.5, 0.5, 0.5], ["Si", "1d", 0, 0, 0.5], ["Si", "2g", 0, 0.5, 0.8768]], "relaxed_in": "r²SCAN", "starting_structure": "a calculated one from the Alexandria database"}, "values": {"sites": {"La": {"Vzz_1e21_V_per_m2": -5.23, "asymmetry": 0.52, "Vzz_axis": "at right angles to c", "isotope": "139La", "quadrupole_coupling_size_MHz": 26.0, "highest_NQR_line_MHz": 5.43}, "Rh1": {"Vzz_1e21_V_per_m2": 1.52, "asymmetry": 0.0}, "Rh2": {"Vzz_1e21_V_per_m2": 2.35, "asymmetry": 0.0}, "Rh3": {"Vzz_1e21_V_per_m2": 8.62, "asymmetry": 0.02}, "Zn": {"Vzz_1e21_V_per_m2": 2.19, "asymmetry": 0.0, "isotope": "67Zn", "quadrupole_coupling_size_MHz": 6.47, "highest_NQR_line_MHz": 1.94}, "Si1": {"Vzz_1e21_V_per_m2": -1.96, "asymmetry": 0.0}, "Si2": {"Vzz_1e21_V_per_m2": -1.89, "asymmetry": 0.23}}}, "ground_state": {"method": "r²SCAN", "program": "dft", "energy_above_hull_meV_per_atom": 38, "magnetic_order": "none"}, "notes_on_the_results": {"notes": ["At Rh1, Rh2, Rh3, Zn, Si1 and Si2, a coarser mesh of k-points may change the gradient by up to a quarter, or by 0.04 × 10²¹ V/m² where it is small."]}, "run_times": {"this_property": ["r²SCAN single point with electric field gradients (10 atoms, 2,250 k-points): 29 s on 16 vCPUs (AMD EPYC).", "r²SCAN single point with electric field gradients (10 atoms, 1,024 k-points): 73 s on 4 vCPUs (Intel Xeon).", "Together these used 13 vCPU-minutes."]}}